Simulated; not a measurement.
{"material": "amorphous Hf₀.₉Al₀.₁O₁.₁₉N₀.₅₁ on 4H-SiC", "family": "amorphous insulators on GaN and silicon carbide", "design": {"channel": "4H-SiC", "host": "Hf", "guest": "Al", "share": 0.1, "nitrogen": 0.3}, "what": "one cell of amorphous Hf₀.₉Al₀.₁O₁.₁₉N₀.₅₁", "formula": "Al4Hf35N20O46", "method": "Quenched from the melt with the learned potential PET-MAD, which also gave the vibrations, and relaxed with its cell in r²SCAN (our DFT code). The gap with vibrations is from one snapshot, so its difference from the gap at rest is noisy. A gap is at Γ. It passes over one filled level for every 20 anions, and up to as many empty ones that are spread over fewer than ten atoms. The optical permittivity is from r²SCAN in VASP.", "check_against_measurements": {"summary": "Barriers for holes were compared with 18 photoemission values from three groups, mostly of simple oxides on GaN. A change of insulator within one group's values was 0.63 eV off, against 1.03 eV for predicting no change, but among the metal oxides alone it was hardly better than predicting no change. Barriers for electrons failed the same check (1.6 eV off, no better than no change), and oxynitrides, the interface's own dipole and the other properties are unchecked.", "properties": {"barrier for holes": {"bar": "missed, with an error in a change of 0.63 eV, where 0.5 was allowed and predicting no change gives 1.03", "least_change_taken_as_resolved": "0.65 eV"}}, "failed": {"barrier for electrons": "an error in a change of 1.63 eV, against a bar of 0.50 and 1.60 for predicting no change"}}, "known_limit": "Against 12 measured cases on GaN and SiC, ten of this method's conduction edges were within about 0.8 eV, as often high as low. MgO's was about 3 eV too low, and that of an oxide of Al and Ti 1.5 eV too high. So a change in the barrier for electrons between insulators was no better than predicting none.", "caveats": ["By our own rule, a cell is partly crystallised if its cations' strongest Bragg peak is over half a perfect crystal's. Glassy ones have 0.15 to 0.4 of it, and some lie between.", "The hybrid's gaps of these glasses can miss those of real films by about 2 eV either way. Silica's is 9.9 eV against a measured 8.9 (Afanas'ev and Stesmans, 2000), and MgO's barriers on GaN are 2.3 eV for holes and 0.1 for electrons, against a measured 1.2 and 2.8 (Supardan and colleagues, 2019)."], "quench_ps": 13.8, "partly_crystallised": false, "density_g_cm3": 8.924, "optical_permittivity_zz": 5.03, "gap_ev": {"r2scan": 3.289, "hse06": 4.152, "dielectric_dependent_pbe0": 4.483, "dielectric_dependent_pbe0_with_vibrations": 4.319}, "cations": {"Al": {"anions_around": 4.25, "median_bond_angstrom": 1.807}, "Hf": {"anions_around": 6.171, "median_bond_angstrom": 2.138}}, "largest_force_left_ev_angstrom": 0.017, "structure_from_learned_potential": {"lattice_angstrom": [[11.101, 0.0, 0.0], [0.0, 11.101, 0.0], [0.0, 0.0, 11.101]], "sites_fractional": [["O", 0.6353, 0.7773, 0.0989], ["Al", 0.9717, 0.8889, 0.9484], ["Hf", 0.8402, 0.518, 0.9518], ["Hf", 0.6062, 0.1835, 0.1761], ["Hf", 0.0721, 0.5187, 0.5544], ["Hf", 0.0131, 0.1492, 0.8197], ["N", 0.2776, 0.0434, 0.4882], ["O", 0.3579, 0.7678, 0.3418], ["O", 0.8198, 0.8807, 0.0089], ["N", 0.4244, 0.545, 0.4631], ["O", 0.3683, 0.0952, 0.7496], ["O", 0.4949, 0.596, 0.2275], ["Hf", 0.8612, 0.0412, 0.1162], ["Hf", 0.7729, 0.0048, 0.6494], ["N", 0.0583, 0.2929, 0.9148], ["Hf", 0.1024, 0.6666, 0.9909], ["Al", 0.9113, 0.761, 0.7077], ["Hf", 0.7008, 0.1839, 0.8629], ["Al", 0.3671, 0.3111, 0.1621], ["Hf", 0.3761, 0.4514, 0.6087], ["O", 0.8863, 0.1152, 0.5318], ["O", 0.6755, 0.6299, 0.5486], ["O", 0.3095, 0.4167, 0.2655], ["N", 0.7284, 0.5693, 0.7954], ["N", 0.7794, 0.1289, 0.2777], ["Hf", 0.7994, 0.7205, 0.1669], ["Hf", 0.4273, 0.6829, 0.9474], ["O", 0.5355, 0.2694, 0.8608], ["O", 0.8465, 0.1354, 0.7641], ["Hf", 0.6049, 0.7092, 0.7188], ["N", 0.6752, 0.7116, 0.3263], ["O", 0.7562, 0.3008, 0.6326], ["Hf", 0.5223, 0.8032, 0.2393], ["O", 0.8648, 0.9007, 0.2315], ["O", 0.7585, 0.8135, 0.6752], ["Hf", 0.1097, 0.2174, 0.0765], ["O", 0.218, 0.8058, 0.5793], ["Hf", 0.5818, 0.4493, 0.8327], ["Hf", 0.7787, 0.4884, 0.6271], ["O", 0.2264, 0.0966, 0.983], ["O", 0.7912, 0.9207, 0.4615], ["O", 0.5679, 0.4203, 0.6517], ["N", 0.209, 0.3556, 0.5324], ["Hf", 0.2758, 0.1924, 0.6118], ["Hf", 0.1551, 0.3389, 0.3538], ["N", 0.4589, 0.819, 0.6366], ["N", 0.5633, 0.7939, 0.8734], ["O", 0.2593, 0.5788, 0.9395], ["O", 0.066, 0.3779, 0.1775], ["Hf", 0.6475, 0.0333, 0.3902], ["O", 0.2792, 0.9593, 0.2027], ["O", 0.4413, 0.186, 0.0915], ["N", 0.6367, 0.0918, 0.5603], ["O", 0.0451, 0.1972, 0.3971], ["O", 0.0274, 0.0913, 0.198], ["Hf", 0.3747, 0.1888, 0.9154], ["O", 0.556, 0.1886, 0.3541], ["Hf", 0.317, 0.5931, 0.3078], ["Hf", 0.604, 0.2716, 0.5278], ["O", 0.5806, 0.9842, 0.1857], ["O", 0.9084, 0.6683, 0.323], ["O", 0.95, 0.3972, 0.6171], ["Hf", 0.8841, 0.2931, 0.4794], ["N", 0.9501, 0.6313, 0.0845], ["N", 0.7192, 0.4095, 0.4391], ["N", 0.3099, 0.8131, 0.8562], ["O", 0.7467, 0.3639, 0.908], ["O", 0.2105, 0.5513, 0.6783], ["O", 0.1115, 0.8482, 0.0217], ["O", 0.2378, 0.212, 0.2325], ["Hf", 0.1864, 0.0497, 0.3159], ["Hf", 0.6315, 0.9309, 0.9938], ["Hf", 0.3116, 0.7125, 0.7081], ["Hf", 0.3725, 0.8792, 0.4838], ["O", 0.4276, 0.276, 0.5611], ["N", 0.9241, 0.6398, 0.5916], ["O", 0.0304, 0.5283, 0.8842], ["O", 0.2772, 0.329, 0.0184], ["N", 0.9823, 0.0531, 0.9664], ["N", 0.0687, 0.9347, 0.4039], ["O", 0.9774, 0.7619, 0.8522], ["O", 0.9895, 0.428, 0.3946], ["N", 0.4518, 0.5912, 0.7568], ["Hf", 0.4696, 0.9456, 0.7788], ["Hf", 0.5992, 0.5513, 0.3958], ["Al", 0.5813, 0.5037, 0.1226], ["Hf", 0.111, 0.9512, 0.5748], ["N", 0.7348, 0.5487, 0.0972], ["O", 0.5027, 0.5165, 0.985], ["O", 0.1244, 0.107, 0.6819], ["O", 0.4463, 0.0026, 0.9577], ["N", 0.7093, 0.1163, 0.0293], ["O", 0.1548, 0.5678, 0.3933], ["Hf", 0.9217, 0.0349, 0.3686], ["Hf", 0.1848, 0.4228, 0.8741], ["N", 0.6431, 0.0139, 0.8042], ["O", 0.5271, 0.9031, 0.3974], ["Hf", 0.0261, 0.5531, 0.238], ["O", 0.3963, 0.7862, 0.0922], ["Hf", 0.8077, 0.7374, 0.4569], ["Hf", 0.2823, 0.9237, 0.0282], ["O", 0.2975, 0.318, 0.7738], ["O", 0.5399, 0.3614, 0.1782], ["O", 0.1777, 0.6249, 0.1674], ["O", 0.9605, 0.9113, 0.6677]]}, "structure_after_r2scan": {"lattice_angstrom": [[11.028, 0.04, -0.069], [0.04, 11.139, -0.079], [-0.069, -0.079, 11.167]], "sites_fractional": [["O", 0.631, 0.7724, 0.0983], ["Al", 0.9704, 0.8894, 0.9485], ["Hf", 0.8425, 0.5157, 0.9517], ["Hf", 0.6078, 0.188, 0.1779], ["Hf", 0.0712, 0.5207, 0.5508], ["Hf", 0.0137, 0.1466, 0.8228], ["N", 0.2782, 0.0443, 0.4904], ["O", 0.3569, 0.7641, 0.3424], ["O", 0.8191, 0.8799, 0.011], ["N", 0.4255, 0.5414, 0.4607], ["O", 0.3695, 0.0971, 0.7506], ["O", 0.4936, 0.5948, 0.2257], ["Hf", 0.86, 0.0398, 0.1189], ["Hf", 0.7744, 0.0077, 0.6493], ["N", 0.0548, 0.2906, 0.9197], ["Hf", 0.1031, 0.6678, 0.9932], ["Al", 0.9119, 0.7625, 0.7074], ["Hf", 0.7007, 0.1817, 0.8688], ["Al", 0.3661, 0.3077, 0.1632], ["Hf", 0.3756, 0.4537, 0.6054], ["O", 0.8974, 0.1125, 0.534], ["O", 0.6766, 0.6291, 0.5465], ["O", 0.3116, 0.4134, 0.2667], ["N", 0.731, 0.5679, 0.7955], ["N", 0.7801, 0.1318, 0.28], ["Hf", 0.7977, 0.7194, 0.1686], ["Hf", 0.43, 0.6839, 0.9469], ["O", 0.5349, 0.2703, 0.8643], ["O", 0.8456, 0.1396, 0.7645], ["Hf", 0.6053, 0.7094, 0.7177], ["N", 0.673, 0.7155, 0.3276], ["O", 0.7621, 0.3016, 0.6228], ["Hf", 0.5188, 0.8045, 0.2401], ["O", 0.8626, 0.9011, 0.2333], ["O", 0.7584, 0.8144, 0.671], ["Hf", 0.1064, 0.2136, 0.0789], ["O", 0.2159, 0.8105, 0.5816], ["Hf", 0.5834, 0.4487, 0.8308], ["Hf", 0.7803, 0.4887, 0.625], ["O", 0.225, 0.0969, 0.9802], ["O", 0.7909, 0.9235, 0.4607], ["O", 0.573, 0.4207, 0.6517], ["N", 0.2112, 0.3562, 0.5312], ["Hf", 0.2746, 0.1939, 0.6131], ["Hf", 0.1558, 0.3401, 0.3538], ["N", 0.4578, 0.8188, 0.6368], ["N", 0.5647, 0.796, 0.8716], ["O", 0.26, 0.5791, 0.9384], ["O", 0.0627, 0.3756, 0.1766], ["Hf", 0.6451, 0.0332, 0.3875], ["O", 0.2823, 0.9622, 0.2027], ["O", 0.4411, 0.1832, 0.0937], ["N", 0.6417, 0.0959, 0.556], ["O", 0.0489, 0.1969, 0.3959], ["O", 0.0261, 0.0909, 0.1987], ["Hf", 0.3752, 0.1883, 0.9163], ["O", 0.5518, 0.188, 0.3529], ["Hf", 0.3155, 0.5909, 0.3035], ["Hf", 0.6028, 0.2734, 0.5243], ["O", 0.5812, 0.9804, 0.1861], ["O", 0.9071, 0.6673, 0.3244], ["O", 0.9533, 0.3995, 0.6136], ["Hf", 0.8858, 0.2905, 0.4772], ["N", 0.9497, 0.6341, 0.0851], ["N", 0.7166, 0.4096, 0.4344], ["N", 0.3085, 0.8129, 0.8578], ["O", 0.7483, 0.3632, 0.9076], ["O", 0.212, 0.5569, 0.669], ["O", 0.1109, 0.8494, 0.0231], ["O", 0.2375, 0.2113, 0.2313], ["Hf", 0.1889, 0.0512, 0.3172], ["Hf", 0.6303, 0.927, 0.9975], ["Hf", 0.3099, 0.7144, 0.7086], ["Hf", 0.3689, 0.8765, 0.4841], ["O", 0.4287, 0.2759, 0.5691], ["N", 0.9247, 0.6406, 0.591], ["O", 0.0288, 0.5265, 0.8895], ["O", 0.2775, 0.3287, 0.0217], ["N", 0.9788, 0.0536, 0.9682], ["N", 0.0725, 0.9347, 0.4012], ["O", 0.9763, 0.7619, 0.8528], ["O", 0.9872, 0.4253, 0.393], ["N", 0.4527, 0.5919, 0.757], ["Hf", 0.4708, 0.9479, 0.7782], ["Hf", 0.5995, 0.5516, 0.394], ["Al", 0.5827, 0.5036, 0.1215], ["Hf", 0.1092, 0.9557, 0.5739], ["N", 0.7387, 0.5456, 0.101], ["O", 0.5075, 0.5193, 0.9827], ["O", 0.1259, 0.1077, 0.6845], ["O", 0.4463, 0.003, 0.956], ["N", 0.7062, 0.1144, 0.0328], ["O", 0.1545, 0.5609, 0.3886], ["Hf", 0.9227, 0.0331, 0.369], ["Hf", 0.1844, 0.4188, 0.8835], ["N", 0.644, 0.0152, 0.8018], ["O", 0.5206, 0.9075, 0.3974], ["Hf", 0.0228, 0.5508, 0.236], ["O", 0.3938, 0.787, 0.0909], ["Hf", 0.8064, 0.74, 0.4577], ["Hf", 0.2822, 0.9254, 0.0273], ["O", 0.2913, 0.3175, 0.7782], ["O", 0.5407, 0.3623, 0.1752], ["O", 0.1771, 0.6203, 0.1661], ["O", 0.9623, 0.911, 0.6693]]}, "run_times": ["r²SCAN and HSE06 on the channel's crystal in our DFT code (8 atoms): 8 s on 16 vCPUs (Intel Xeon).", "melt, quench and vibrations of the glass with PET-MAD, 6 runs (105 atoms): 884 to 3,028 s each on 4 vCPUs (AMD EPYC, Intel Xeon).", "r²SCAN relaxation of the glass in our DFT code, 6 runs (105 atoms): 165 to 512 s each on 16 vCPUs (AMD EPYC, Intel Xeon).", "levels of the glass in our DFT code, once with HSE06 and twice with dielectric-dependent PBE0, 6 runs (105 atoms): 536 to 952 s each on 16 vCPUs (AMD EPYC, Intel Xeon).", "melt and quench of the insulator on the channel with PET-MAD, 10 runs (278 atoms): 1,070 to 1,965 s each on 16 vCPUs (AMD EPYC, Intel Xeon).", "r²SCAN relaxation of the stack in our DFT code, 10 runs (374 atoms): 221 to 804 s each on 16 vCPUs (AMD EPYC, Intel Xeon)."]}